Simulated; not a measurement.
{"formula": "Mg3TiTa3N8", "space_group": "R-3m", "property": "relaxed structure and formation energy", "method": {"name": "r²SCAN", "program": "dft", "known_error": "On compounds other than oxides and halides in our tests, it missed measured formation enthalpies by 0.06 eV per atom and volumes by 1.6% on average. Its competing phases and elements may have used any of our builds. Put on one zero, their energies agreed within 0.13 meV per atom in nine of ten, but about one magnetic run in fifty ended in another state."}, "notes": ["A learned potential took the relaxation's first steps, and DFT finished it. No distortion of lower symmetry was looked for, except any that an order of spins or orbitals brings, so the crystal may be unstable against one.", "The values with spin–orbit coupling rest on a further run, with no atom moved. All the others leave it out.", "The hull is built from a list of measured and predicted phases of these elements, in the same method. Most of those were relaxed by a learned potential and then loosely by DFT, which in a few left the potential's cell as it was.", "In our tests the cohesive energies of 22 transition metals missed by 0.4 eV per atom on average, and a compound carries its elements' errors in proportion.", "The states at the Fermi level are averaged over about 0.1 eV.", "A label such as N1 counts that element's sites, in the structure's order.", "The formation energy is relative to hcp Mg, ω-Ti (lower in r²SCAN than its usual form), bcc Ta and N₂ molecules.", "Our list of phases has no other structure of this formula, so none was compared."], "structure": {"cell": {"a": 6.097, "c": 15.228}, "sites": [["Mg", "9d", 0.5, 0, 0.5], ["Ti", "3a", 0, 0, 0], ["Ta", "9e", 0.5, 0, 0], ["N", "6c", 0, 0, 0.2526], ["N", "18h", 0.1639, 0.8361, 0.0739]], "relaxed_in": "r²SCAN", "before_relaxation": {"source": "a calculated one from the Alexandria database", "space_group": "R-3m", "cell": {"a": 6.127, "c": 15.365}, "sites": [["Mg", "9d", 0.5, 0, 0.5], ["Ti", "3a", 0, 0, 0], ["Ta", "9e", 0.5, 0, 0], ["N", "6c", 0, 0, 0.2524], ["N", "18h", 0.1641, 0.8359, 0.0741]]}}, "values": {"formation_energy_eV_per_atom": -1.303, "energy_above_hull_meV_per_atom": 90, "cohesive_energy_eV_per_atom": 6.1, "band_gap_eV": 0.0, "states_at_fermi_level_per_eV_per_atom": 0.17, "unenhanced_sommerfeld_coefficient_mJ_per_K2_per_mol_of_atoms": 0.4, "density_g_per_cm3": 7.88, "volume_Å3_per_atom": 10.89, "magnetic_order": "none", "formation_energy_with_spin_orbit_eV_per_atom": -1.301, "band_gap_with_spin_orbit_eV": 0.0, "states_at_fermi_level_with_spin_orbit_per_eV_per_atom": 0.17, "dimensions_of_bonding": 3, "is_polar": false, "nearest_neighbours_Å": {"Ti–N": 2.06, "Ta–N": 2.1, "Mg–N": 2.19}, "neighbours": {"Mg": "6 N (2 at 2.19 and 4 at 2.25 Å) [MgN₆ octahedron, angles 84 to 96°]", "Ti": "6 N at 2.06 Å and 6 Ta at 3.05 Å [TiN₆ octahedron, angles 87 to 93°]", "Ta": "6 N (4 at 2.10 and 2 at 2.15 Å), 4 Ta at 3.05 Å and 2 Ti at 3.05 Å [TaN₆ octahedron, angles 85 to 95°]", "N1": "3 Ta at 2.15 Å and 3 Mg at 2.19 Å", "N2": "1 Ti at 2.06 Å, 2 Ta at 2.10 Å and 2 Mg at 2.25 Å"}, "shortest_distances_of_other_pairs_Å": {"Mg–Mg": 3.05, "Mg–Ti": 3.09, "Mg–Ta": 3.09}, "lowest_mixture_of_other_formulas": [{"formula": "Mg2TaN3", "space_group": "C2/m", "share_of_atoms": 0.547, "formation_energy_eV_per_atom": -1.323, "structure_is_by_analogy": true}, {"formula": "Ta3N5", "space_group": "Cmcm", "share_of_atoms": 0.267, "formation_energy_eV_per_atom": -1.274, "structure_is_from": "the Materials Project"}, {"formula": "MgTi5N6", "space_group": "C2/m", "share_of_atoms": 0.16, "formation_energy_eV_per_atom": -1.835, "structure_is_from": "Alexandria"}, {"formula": "MgTa2N3", "space_group": "P6_3/mcm", "share_of_atoms": 0.027, "formation_energy_eV_per_atom": -1.404, "structure_is_from": "the Materials Project"}], "energy_above_that_mixture_meV_per_atom": 90}, "notes_on_the_results": {"notes": ["Through its 6 N, Mg shares edges with 4 Mg, 2 Ti and 4 Ta, and corners with 6 Ta. Through its 6 N, Ti shares edges with 6 Mg and 6 Ta. Through its 6 N, Ta shares edges with 4 Mg, 2 Ti and 4 Ta, and corners with 6 Mg.", "No lower state came from starting with parallel spins.", "Its Fermi level lies about 1.0 eV above a gap of about 0.5 eV, with 1 electron between them for every 15 atoms."]}, "run_times": {"relaxation_and_ground_state": ["The learned potential PET-MAD, first guess at the structure, which DFT may not use (15 atoms): 10 s on 4 vCPUs (AMD EPYC).", "r²SCAN single point, 5 runs (15 atoms): from 8 s (6×6×6 k-mesh, light settings) to 14 s (8×8×8 k-mesh) on 4 vCPUs (AMD EPYC), summing to 55 s.", "r²SCAN relaxation (15 atoms, 6×6×6 k-mesh, 5 steps): 6 s on 16 vCPUs (AMD EPYC).", "r²SCAN single point with band energies (15 atoms, 7×7×7 k-mesh, bands at 162 k-points): 10 s on 16 vCPUs (AMD EPYC).", "r²SCAN single point with density of states (15 atoms, 5×5×5 k-mesh, 10×10×10 k-mesh for the density of states): 10 s on 16 vCPUs (AMD EPYC).", "r²SCAN+SOC single point with density of states (15 atoms, 5×5×5 k-mesh, 10×10×10 k-mesh for the density of states): 19 s on 16 vCPUs (AMD EPYC).", "Together these used 16 vCPU-minutes."]}}